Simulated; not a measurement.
{"formula": "BaSnSi3O9", "space_group": "P-6c2", "property": "point defect", "of": {"defect": "Sb on Sn's site"}, "method": {"name": "HSE06 supercell at one k-point, with the atoms held where r²SCAN left them after a search in PBEsol, and corrected for its size", "program": "VASP 6.6.1, with our DFT code for the band gap and the permittivities, and pydefect 0.10.1 for the correction", "known_error": "Twenty donors' levels were 0.13 eV from measured ones on average, but the eight deeper than 0.1 eV were 0.3 off and the worst 1.2."}, "notes": ["Charges from +1 to −1 were calculated, in a supercell of 84 atoms whose images lie 9.9 Å apart. There, at one mean-value k-point, away from Γ, VASP relaxed ten defect structures with PBEsol, and then, with r²SCAN, the best at each charge that the defect held. A relaxation stops, often at its first step in the second functional, once it is predicted to gain under 4 meV more in the first or 8 meV in the second, and that gain is counted. One that runs out of steps may have up to 50 meV left. The size correction (after Kumagai and Oba) uses a static permittivity of 7.2 to 8.1 by axis.", "VASP then ran HSE06 on three of the defect's structures and on the perfect cell, with the atoms held. Those are the states that were stable in r²SCAN or might become so, and the hybrid hasn't tested any other charge. The valence-band top is the perfect cell's highest level, moved by r²SCAN's step from its k-point to the true top, and the gap of 5.8 eV is HSE06's by our DFT code. These values leave out spin–orbit coupling, which hardly changes the ground state's gap.", "Only the nearest neighbours are listed, so longer bonds may be left out.", "The remaining notes are on the crystal's structure and ground state.", "The gap in r²SCAN is typically 20 to 30% too narrow, by our tests."], "caution": "Some of these results are doubtful; see the notes after them.", "structure": {"cell": {"a": 6.753, "c": 9.888}, "sites": [["Ba", "2a", 0, 0, 0], ["Sn", "2c", "1/3", "2/3", 0], ["Si", "6k", 0.4479, 0.0503, 0.25], ["O", "6k", 0.4173, 0.2774, 0.25], ["O", "12l", 0.0873, 0.41, 0.1144]], "relaxed_in": "r²SCAN", "starting_structure": "a measured one from the Crystallography Open Database"}, "values": {"host_band_gap_eV": 5.8, "stable_charges": [1, -1], "transition_levels": [{"charges": "+1/-1", "above_valence_band_eV": 4.32, "below_conduction_band_eV": 1.48}]}, "ground_state": {"method": "r²SCAN", "program": "our DFT code", "energy_above_hull_meV_per_atom": 0, "magnetic_order": "none"}, "notes_on_the_results": {"notes": ["As the Fermi level rises through the gap, the defect's charge goes from +1 to −1. (+1/−1) lies 4.32 eV above the valence-band top and 1.48 eV below the conduction-band bottom. It takes more than one electron at once (negative U), and there the charge 0 lies 0.21 eV higher.", "Counting from the valence-band top, the study from r²SCAN's energies, in the same gap, has (+1/−1) at 4.36 eV.", "At a charge of +1, it has 6 O at 1.96 Å, where Sn had 6 O at 2.04 Å. At a charge of −1, it has 6 O at 2.24 Å, where Sn had 6 O at 2.04 Å.", "HSE06 often makes so wide a gap too narrow, by a few tenths of an eV or, in the widest, by over 2 eV, so levels may lie further from one edge or both than is given, and one just inside the true gap may be missed."]}, "run_times": {"this_property": ["Our DFT code, r²SCAN single point (28 atoms, 48 k-points): 6 s on 16 vCPUs (AMD EPYC).", "Our DFT code, HSE06 single point with band energies (28 atoms, 18 k-points, bands at 1 k-point): 85 s on 16 vCPUs (AMD EPYC).", "Our DFT code, r²SCAN single point with band energies (28 atoms, 75 k-points, bands at 4 k-points): 21 s on 4 vCPUs (AMD EPYC).", "Our DFT code, r²SCAN DFPT Γ-point phonons, permittivity and Born charges with their ground state (28 atoms, 48 k-points, further k-points of its own for the field's response): 3.0 min on 4 vCPUs (AMD EPYC 9R45).", "pydefect, finite-size charge corrections, 11 runs: 2 to 4 s each on 4 vCPUs, summing to 33 s.", "Its runs, timed or not, include those on the perfect crystal, and the semilocal search for the defect's structures."]}}